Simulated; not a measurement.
{"formula": "CrSiSe3", "space_group": "R-3", "property": "refractive index and optical absorption", "method": {"name": "r²SCAN+rVV10 by independent particles, moved to HSE06's gap, without excitons, local fields, phonons or spin–orbit coupling", "program": "dft", "known_error": "We have no test on magnets, and in our tests on 54 other crystals with direct gaps over 1.2 eV, it missed the refractive index measured below the gap by 3% on average."}, "notes": ["In a magnet one shift for all transitions is crude, and those within an ion's own shell, which colour many such crystals, are missing. Local fields would lower the index and the absorption most for light polarised perpendicular to its layers. In our tests on four layered semiconductors, that index less the one within the layers was 0.2 to 0.6 too high, so a large birefringence may be half the real one, and a small one many times too small or of the wrong sign.", "HSE06 can open a false gap in a magnetic chalcogenide, pnictide or intermetallic compound of V, Cr, Fe, Co or Ni that is really a metal, or make a real gap far too wide: in one of our tests three times the measured one.", "The onsets share the error of HSE06's gap. In our tests on 44 magnetic insulators of 3d metals, HSE06 missed the measured gap, mostly an edge of absorption, by 0.7 eV on average, and was usually too wide.", "Coordinates of k are in the reciprocal axes of the conventional cell.", "The remaining notes are on the crystal's structure and ground state.", "Without a U, the gap in r²SCAN+rVV10 of a compound with moments on an open d shell can be several times too narrow.", "r²SCAN+rVV10 can choose the wrong magnetic order, or give one to a crystal that really has none."], "values": {"refractive_index_at_long_wavelengths": 2.91, "electronic_permittivity": 8.45, "refractive_index_at_589_nm": 3.36, "refractive_index_at_589_nm_by_polarisation": {"across c": 3.53, "along c": 3.0}, "birefringence_at_long_wavelengths": 0.361, "birefringence_at_589_nm": 0.531, "abbe_number": null, "onset_of_direct_absorption_at_1_per_μm_eV": 2.37, "onset_above_band_gap_eV": 0.31, "onset_of_direct_absorption_at_10_per_μm_eV": 2.51, "direct_absorption_at_589_nm_per_μm": 0, "efficiency_of_an_ideal_solar_cell_0.5_μm_thick_by_direct_absorption_percent": 12.6}, "structure": {"cell": {"a": 6.215, "c": 19.743}, "sites": [["Cr", "6c", 0, 0, 0.1663], ["Si", "6c", 0, 0, 0.4434], ["Se", "18f", 0.0014, 0.3588, 0.4171]], "relaxed_in": "r²SCAN+rVV10", "starting_structure": "a calculated one, made by putting other elements into a structure from the Materials Project or the Crystallography Open Database and relaxing it with the learned potential PET-OMat"}, "ground_state": {"method": "r²SCAN+rVV10", "program": "dft", "energy_above_hull_meV_per_atom": 0, "magnetic_order": "antiferromagnetic"}, "notes_on_the_results": {"notes": ["Every transition is moved up by 0.65 eV, which makes the least direct gap 2.37 eV, as in HSE06. The band gap in HSE06 is 2.06 eV, and without phonons nothing is absorbed between the two.", "The transition across r²SCAN+rVV10's least direct gap, at a point near k = (0.18, 0.2, 1.28), is weak: its Kane energy 2|p|²/m is 0.28 eV, as a mean over polarisations (0.26 across c and 0.32 along c). The first transition at that point whose mean Kane energy is 1 eV or more lies 1.98 eV higher.", "Up to 9 eV, the mean ε₂, smoothed, has peaks of 7.7 at 2.7 eV, 11 at 3.8 eV, 8.7 at 5.5 eV and 11 at 6.7 eV.", "The mean index rises by 0.9787 from 656 to 486 nm, for an Abbe number of 2.4, which doesn't count, since the crystal absorbs at or near those wavelengths.", "Sunlight (AM1.5G) offers 13.2 mA/cm² above the band gap of 2.06 eV, of which a film 500 nm thick on a mirror, with no reflection at its front, absorbs 7.8 by direct transitions. With only the radiative loss of a perfect absorber with that gap, a film's efficiency would be 12.6%. With so indirect a gap a real film also absorbs with a phonon's help, as silicon does, and could be far more efficient."]}, "run_times": {"this_property": ["HSE06 single point with band energies (10 atoms, 50 k-points, bands at 4 k-points, spin-polarised): 75 s on 16 vCPUs (AMD EPYC).", "r²SCAN+rVV10 single point with independent-particle optics, 2 runs (10 atoms, 196 k-points, spin-polarised): 38 s (1 k-point for the optics, 28 empty bands) and 3.8 min (52 empty bands) on 16 vCPUs (AMD EPYC).", "Together these used 91 vCPU-minutes."]}}